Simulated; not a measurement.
{"formula": "CdGaSbTe", "space_group": "R3m", "property": "Raman spectrum", "method": {"name": "harmonic modes at Γ, from force constants by displacements in r²SCAN+rVV10, and Born charges and Raman tensors by perturbation theory in r²SCAN, with Placzek's formula for a powder's areas at 532 nm and 300 K, off resonance", "program": "The DFT code, with our own scripts for the modes, their symmetries and their areas", "known_error": "In our tests on 40 insulators, half of 110 measured Raman lines were met within 1.4%, and nine in ten within 7%."}, "notes": ["Strongest means of largest area. Widths aren't calculated, and a narrow line may stand taller.", "Only a few kinds of bond are examined in naming a mode's motion, so it may also stretch others.", "Stability away from Γ wasn't calculated.", "The values leave out spin–orbit coupling.", "The remaining notes are on the crystal's structure and ground state.", "The ground state's two gaps alone don't show whether spin–orbit coupling has inverted the bands.", "Without spin–orbit coupling, a narrow gap in r²SCAN+rVV10 of a compound of Sb, Te, Hg or Tl can be too wide as well as too narrow.", "With spin–orbit coupling a gap in r²SCAN+rVV10 is usually too narrow, unless the bands are inverted, so it needn't be nearer the real one than the gap without."], "caution": "Some of these results are doubtful; see the notes after them.", "structure": {"cell": {"a": 4.419, "c": 22.231}, "sites": [["Cd", "3a", 0, 0, 0], ["Ga", "3a", 0, 0, 0.4945], ["Sb", "3a", 0, 0, 0.1249], ["Te", "3a", 0, 0, 0.6143]], "relaxed_in": "r²SCAN+rVV10", "starting_structure": "a calculated one, made by putting other elements into a structure from the Materials Project or the Crystallography Open Database and relaxing it with the learned potential PET-OMat"}, "values": {"lines_allowed_by_symmetry": 6, "strongest_line_cm-1": null, "strongest_line_percent_of_area": null, "strongest_line_efficiency_1e-9_per_cm_per_sr": null, "total_efficiency_1e-9_per_cm_per_sr": null, "lines": [{"frequency_cm-1": 34, "symmetry": "E", "area_percent_of_strongest": null, "kinetic_energy_and_motion": "Sb 35%, Cd 25%, Ga 21%"}, {"frequency_cm-1": 131, "symmetry": "A1", "area_percent_of_strongest": null, "kinetic_energy_and_motion": "Te 48%, Cd 34%"}, {"frequency_cm-1": 145, "symmetry": "E", "area_percent_of_strongest": null, "kinetic_energy_and_motion": "Te 51%, Cd 49%"}, {"frequency_cm-1": 165, "symmetry": "A1", "area_percent_of_strongest": null, "kinetic_energy_and_motion": "Sb 49%, Cd 39%"}, {"frequency_cm-1": 198, "symmetry": "A1", "area_percent_of_strongest": null, "kinetic_energy_and_motion": "Ga 72%, Te 15%; stretches Ga–Te"}, {"frequency_cm-1": 211, "symmetry": "E", "area_percent_of_strongest": null, "kinetic_energy_and_motion": "Ga 63%, Sb 37%; stretches Ga–Sb"}], "optical_modes_by_where_symmetry_allows_them": {"Raman and infrared": "3A1 + 3E"}, "mean_electronic_permittivity": 12.17}, "ground_state": {"method": "r²SCAN+rVV10", "program": "dft", "energy_above_hull_meV_per_atom": 42, "magnetic_order": "none"}, "notes_on_the_results": {"notes": ["In r²SCAN+rVV10 the least direct gap is only 0.33 eV, under our limit of 0.7 eV, below which a response of third order depends strongly on the gap, and may not be converged. So the lines' areas are unsettled, and nothing that rests on them counts as a value.", "Its lines under 50 cm⁻¹ aren't counted among the strongest, in the shares or in the efficiencies. They lie close to the laser's own line, and their areas go nearly as the inverse square of an unsure frequency. As calculated, and in percent of the strongest line above 50 cm⁻¹, the area is 8 at 34 cm⁻¹.", "By the unsettled areas, the line of largest area above 50 cm⁻¹, at 211 cm⁻¹ and of symmetry E, has an efficiency of 61932 × 10⁻⁹ per cm and steradian, and 86% of the area of all the transverse lines above 50 cm⁻¹. Together, they have 72081 × 10⁻⁹ per cm and steradian.", "With a least direct gap of only 0.33 eV in r²SCAN+rVV10, the Raman strengths are rough, and in our test a gap of 1.2 eV gave ZnO the wrong strongest line. They grow fast as a gap narrows, so any error in the gap shows in them, and a laser of 2.33 eV that is near the real gap, or above it, gives other strengths, by resonance.", "Polar modes are given at their transverse frequencies, with only the Raman area that is scattered within about 15 cm⁻¹ of those. Their longitudinal and oblique waves scatter at other frequencies, up to 219 cm⁻¹, and are left out of the lines, the total and the shares."]}, "run_times": {"this_property": ["r²SCAN+rVV10 finite-difference Γ-point phonons with their ground state (4 atoms, 338 k-points): 33 s on 16 vCPUs (AMD EPYC).", "r²SCAN DFPT permittivity and Born charges with their ground state (4 atoms, 338 k-points, further k-points of its own for the field's response): 3.6 min on 4 vCPUs (Intel Xeon 6975P-C).", "r²SCAN DFPT Raman tensors and χ⁽²⁾ with their ground state (4 atoms, 5×5×5 k-mesh, 10×10×10 k-mesh for the density and further k-points of its own for the field's response): 7.8 min on 16 vCPUs (AMD EPYC).", "Together these used 2.5 vCPU-hours."]}}